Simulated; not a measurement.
{"formula": "FeRhSe4", "space_group": "P2_1/c", "property": "altermagnetism and spin splitting", "method": {"name": "r²SCAN", "program": "The DFT code and BoltzTraP2 26.3.1", "known_error": "Its classing of a given order agreed with a second analysis for all 137 antiferromagnets in our tests, and r²SCAN overstated the largest splitting by 40% in the one metal that we set against photoemission (Yang et al., arXiv:2405.12575)."}, "notes": ["In the calculated order, spins are opposed in all of the Fe–Fe pairs at 4.26 Å and in none at 6.01 Å. The real crystal's pattern can be another.", "The remaining notes are on the crystal's structure and ground state.", "Without a U, r²SCAN can turn an insulating sulfide or selenide with moments into a metal, as r²SCAN did GaV₄S₈ in our tests, though most such metals had no gap in HSE06 either.", "r²SCAN can give a metal moments that are too large, or that the real one lacks, and can choose the wrong order."], "values": {"is_altermagnet": true, "largest_spin_moment_within_a_sphere_μB": 2.96, "wave_type": "d", "mean_splitting_in_the_top_1_eV_of_filled_states_eV": 0.086, "mean_splitting_in_the_bottom_1_eV_of_empty_states_eV": 0.073, "largest_splitting_in_those_filled_states_eV": 0.535, "largest_spin_polarisation_of_a_current_percent": 8, "is_clearly_below_other_sorts_of_order": null, "best_other_order_less_best_altermagnet_meV_per_magnetic_atom": 14}, "structure": {"cell": {"a": 6.081, "b": 6.011, "c": 6.043, "beta": 89.41}, "sites": [["Fe", "2a", 0, 0, 0], ["Rh", "2d", 0.5, 0, 0.5], ["Se", "4e", 0.1196, 0.1191, 0.6186], ["Se", "4e", 0.3783, 0.6197, 0.6218]], "relaxed_in": "r²SCAN", "starting_structure": "a calculated one, made by putting other elements into a structure from the Materials Project or the Crystallography Open Database and relaxing it with the learned potential PET-OMat"}, "ground_state": {"method": "r²SCAN", "program": "dft", "energy_above_hull_meV_per_atom": 66, "magnetic_order": "antiferromagnetic"}, "notes_on_the_results": {"notes": ["It is an altermagnet, of d-wave type. No translation or inversion takes one spin's atoms to the other's, but a twofold screw rotation does. So the two spins' bands are split, with a sign that changes across two surfaces through Γ. Of the orders that were searched, the best that isn't an altermagnet lies 16 meV per Fe higher. An order that alternates from cell to cell is no altermagnet. For each of the 7 distinct ways to double the cell, the one that is most like this order was also run, with no atom moved from this order's own relaxed structure. The lowest of those, which alternates across the (100) planes, lies 14 meV per Fe higher. The energy that is given for the best other order counts the lowest of the doubled cells too.", "The splittings leave out spin–orbit coupling, and are between each band and the same band of the other spin at its k-point. A mean splitting is over a mesh of 1,009 k-points that is skewed to keep off the planes where symmetry allows no splitting. The largest splitting found in the top 1 eV of the filled states is 0.54 eV, between −1.25 and −0.72 eV from the Fermi level, at a point near k = (0.44, 0.31, −0.21). Bands are paired in order of energy, which understates a splitting where they cross. By BoltzTraP2, at 300 K and with one relaxation time for both spins, a current is polarised by up to 8%, one way along [3 3 1] and the other way along [3 −3 1]. Here k is in the reciprocal axes of the conventional cell."]}, "run_times": {"this_property": ["r²SCAN single point with band energies (12 atoms, 392 k-points, bands at 504 k-points, spin-polarised): 77 s on 16 vCPUs (AMD EPYC).", "BoltzTraP2, band interpolation and Boltzmann transport for one spin (12 atoms, 6 bands, 450 irreducible k-points): 3 s on 16 vCPUs (AMD EPYC).", "r²SCAN single point, 8 runs (spin-polarised): from 15 s (12 atoms, 192 k-points) to 77 s (24 atoms, 96 k-points) on 16 vCPUs (AMD EPYC), summing to 8.0 min.", "Together these used 2.5 vCPU-hours."]}}